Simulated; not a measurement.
{"formula": "Zr4Al3", "space_group": "P6/mmm", "property": "phonon spectrum", "method": {"name": "harmonic phonons by finite displacements in r²SCAN", "program": "The DFT code for the forces and phonopy 4.13 for the interpolation, with our own scripts for the force constants and sums", "known_error": "In our tests on crystals that r²SCAN makes metals without moments, the entropy at 298 K was typically 2% from the measured one and at worst 13% too low (13 crystals), the highest optical frequency at Γ, without any longitudinal shift, typically 4% and at worst 14% (14), and the zone's boundary wasn't tested."}, "notes": ["The force constants are from frozen waves at 4 distinct wavevectors, on a superlattice that is at least 10 Å across.", "The electrons are smeared by 0.15 eV, which weakens any anomaly that comes from the Fermi surface.", "The sums over the modes are given whether or not the crystal survives to each temperature, and leave out anharmonicity, thermal expansion and the electrons' part.", "The k-points can move a metal's low modes far: in our tests a denser mesh raised one by half in one metal, and made a large imaginary one real in another.", "An instability that the Fermi surface causes between the calculated wavevectors could be missed, as could a weak one to a uniform strain.", "The Debye temperature is that of a Debye spectrum with the same mean frequency, and can lie far from the usual one, which rests on the sound waves.", "The dispersion's lines are in the reciprocal axes of the conventional cell, and run from Γ up to the wave that doubles the primitive cell. A point with * is interpolated, which is least sure for the lowest branches, and can make a real mode imaginary."], "values": {"has_imaginary_modes": false, "highest_frequency_cm-1": 388, "optical_frequencies_at_gamma_cm-1": [143, 143, 147, 147, 150, 151, 151, 167, 213, 213, 222, 222, 238, 242, 262, 324, 324, 388], "frequencies_at_zone_boundary_cm-1": {"A": [99, 99, 106, 106, 152, 154, 154, 156, 156, 177, 191, 192, 210, 210, 228, 229, 229, 238, 326, 326, 384], "M": [106, 118, 118, 128, 145, 151, 151, 161, 162, 166, 167, 216, 222, 234, 240, 243, 285, 292, 298, 305, 364], "L": [129, 133, 137, 144, 150, 150, 151, 157, 164, 170, 177, 199, 211, 229, 239, 240, 283, 292, 295, 305, 361]}, "dispersion_cm-1": {"(ζ, 0, 0)": {"ζ = 0": [0, 0, 0, 143, 143, 147, 147, 150, 151, 151, 167, 213, 213, 222, 222, 238, 242, 262, 324, 324, 388], "ζ = 1/8*": [31, 40, 60, 142, 144, 146, 148, 149, 153, 155, 164, 214, 218, 222, 224, 242, 242, 262, 322, 325, 385], "ζ = 1/4*": [61, 75, 111, 139, 142, 146, 149, 154, 157, 159, 164, 216, 222, 228, 230, 243, 253, 264, 315, 325, 377], "ζ = 3/8*": [88, 103, 131, 134, 144, 145, 153, 156, 159, 160, 169, 216, 222, 233, 238, 243, 270, 278, 304, 320, 368], "ζ = 1/2": [106, 118, 118, 128, 145, 151, 151, 161, 162, 166, 167, 216, 222, 234, 240, 243, 285, 292, 298, 305, 364]}, "(ζ, ζ, 0)": {"ζ = 0": [0, 0, 0, 143, 143, 147, 147, 150, 151, 151, 167, 213, 213, 222, 222, 238, 242, 262, 324, 324, 388], "ζ = 1/6*": [70, 87, 122, 140, 141, 147, 147, 155, 156, 161, 164, 222, 223, 229, 230, 243, 252, 271, 310, 328, 373], "ζ = 1/4*": [98, 118, 131, 142, 143, 144, 151, 155, 158, 166, 166, 221, 235, 236, 238, 242, 255, 289, 297, 330, 358], "ζ = 1/3*": [111, 132, 132, 136, 136, 146, 156, 156, 162, 162, 168, 220, 240, 240, 242, 246, 264, 264, 310, 341, 341], "ζ = 1/2": [106, 118, 118, 128, 145, 151, 151, 161, 162, 166, 167, 216, 222, 234, 240, 243, 285, 292, 298, 305, 364]}, "(0, 0, ζ)": {"ζ = 0": [0, 0, 0, 143, 143, 147, 147, 150, 151, 151, 167, 213, 213, 222, 222, 238, 242, 262, 324, 324, 388], "ζ = 1/8*": [30, 30, 47, 139, 139, 149, 149, 152, 152, 152, 170, 213, 213, 223, 223, 238, 240, 256, 324, 324, 388], "ζ = 1/4*": [57, 57, 92, 130, 130, 151, 151, 154, 154, 159, 179, 211, 211, 226, 226, 233, 238, 242, 325, 325, 386], "ζ = 3/8*": [82, 82, 119, 119, 131, 153, 153, 156, 156, 168, 188, 210, 210, 213, 228, 228, 232, 238, 326, 326, 385], "ζ = 1/2": [99, 99, 106, 106, 152, 154, 154, 156, 156, 177, 191, 192, 210, 210, 228, 229, 229, 238, 326, 326, 384]}}, "density_of_states": {"bin_width_cm-1": 20, "percent_of_modes": [0, 0, 0, 1, 2, 4, 10, 22, 12, 1, 5, 16, 6, 4, 3, 4, 4, 1, 3, 1]}, "mean_frequency_cm-1": 202, "mean_frequency_by_element_cm-1": {"Zr": 155, "Al": 264}, "debye_temperature_of_the_mean_frequency_K": 387, "widest_gap_cm-1": 0, "zero_point_energy_meV_per_atom": 37.5, "vibrational_free_energy_meV_per_atom": {"50 K": 37, "100 K": 35, "200 K": 21, "298 K": -4, "600 K": -121, "1000 K": -336}, "vibrational_entropy_J_per_K_mol_atoms": {"50 K": 1.5, "100 K": 7.5, "200 K": 19.6, "298 K": 28.3, "600 K": 45.0, "1000 K": 57.6}, "isochoric_heat_capacity_J_per_K_mol_atoms": {"50 K": 4.4, "100 K": 13.4, "200 K": 20.7, "298 K": 22.9, "600 K": 24.4, "1000 K": 24.7}, "isochoric_specific_heat_at_298_K_J_per_g_K": 0.359, "mean_on_site_force_constant_N_per_m": {"Zr": 138, "Al": 116}, "rms_displacement_along_one_axis_at_298_K_Å": {"Zr": 0.066, "Al": 0.075}, "rms_displacement_along_one_axis_at_0_K_Å": {"Zr": 0.036, "Al": 0.051}, "rms_displacement_by_axis_at_298_K_Å": {"Zr": {"c": 0.065, "perpendicular to c": 0.066}, "Al": {"c": 0.084, "perpendicular to c": 0.07}}}, "structure": {"cell": {"a": 5.441, "c": 5.392}, "sites": [["Zr", "2c", "1/3", "2/3", 0], ["Zr", "2e", 0, 0, 0.2391], ["Al", "3g", 0.5, 0, 0.5]], "relaxed_in": "r²SCAN", "starting_structure": "a calculated one from the Materials Project"}, "ground_state": {"method": "r²SCAN", "program": "dft", "energy_above_hull_meV_per_atom": 0, "magnetic_order": "none"}, "notes_on_the_results": {"notes": ["The zone's boundary is listed only where a wave doubles the cell. The softest mode there has 78% of its kinetic energy on Zr and 22% on Al, and moves the atoms mostly perpendicular to c. Zr moves furthest.", "The spectrum has no gap wider than 6 cm⁻¹."]}, "run_times": {"this_property": ["r²SCAN single point (7 atoms, 10×10×10 k-mesh): 9 s on 4 vCPUs (AMD EPYC).", "r²SCAN single point, 16 runs: from 20 s (7 atoms, 10×10×10 k-mesh) to 43 s (14 atoms, 500 k-points) on 16 vCPUs (AMD EPYC), summing to 9.0 min.", "phonopy, phonon spectrum and thermal properties from given force constants (7 atoms): 2 s on 4 vCPUs (Intel Xeon).", "phonopy, phonon density of states from given force constants (7 atoms): 2 s on 4 vCPUs (Intel Xeon).", "phonopy, phonon dispersion from given force constants (7 atoms): 1 s on 4 vCPUs (Intel Xeon).", "Together these used 2.4 vCPU-hours."]}}